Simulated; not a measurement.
{"material": "amorphous Si₂₀Ge₇Se₇₃", "family": "selector and phase-change alloys", "design": {"base": "Se", "second": "Ge", "second_percent": 7, "third": "Si", "third_percent": 20, "fourth": null, "fourth_percent": 0}, "nominal_atomic_percent": {"Ge": 7.0, "Se": 73.0, "Si": 20.0}, "method": "One cell of this glass, which learned potentials quenched from the melt and DFT then relaxed. One cell's values scatter about the glass's. The melts were cooled under a load, which was chosen to bring six trial glasses near their measured densities. So fast a quench leaves more disorder than a real glass has, and the composition may really crystallise or unmix. VASP then calculated the cells in r²SCAN+rVV10 at one k-point, without spin. A cell counts as relaxed if no force is over 0.15 eV/Å. A learned potential proposes how the ions follow a strain or a field, and directions in which it slides are pinned. That can leave one cell's modulus a fifth too high. The moduli are Voigt's averages, an upper bound. Neighbours are counted within 0.4 Å of the sum of their covalent radii but not across four-membered rings, and their means are over the atoms. The mean bond length averages each kind of bond's median. The formation energy is from the elements' crystals and molecules, whose runs had their own cutoff and k-meshes, with no correction. The electrons' responses are plain r²SCAN's. The spectrum is of independent electrons on a finer mesh, with the empty bands raised by HSE06's shift. Tauc's line is fitted where α is 100,000 to 400,000 per cm. The index is at 1550 nm, from that spectrum alone. The index leaves out the defects' absorption, below the Tauc gap or under 0.25 eV in r²SCAN. A nearly gapless cell's index can be a fifth from the others'.", "check_against_measurements": {"summary": "Against measurements on chalcogenide films and glasses, this method's mean error, and its root-mean-square error in a change, were: density 3% low and 4% (32 cases, and 1 with no value); Young's modulus 14% low and 20% (32 cases); index 7% high and 11% (18 cases); dielectric constant κ 4% high and 24% (8 cases, and 2 with no value); Tauc gap 22% low and 29% (27 cases). Over amorphous materials of all sorts, they were 1% high and 2% for 50 bond lengths, and 1% high and 13% for 53 coordination numbers. Between like materials the Tauc gap did no better than predicting no change. There were too few cases to judge dielectric constant κ. No formation energy or thermal conductivity was compared.", "properties": {"density": {"bar": "met", "least_change_taken_as_resolved": "10%"}, "Young's modulus": {"bar": "missed, with an error in a change of 20%, against a bar of 13% and 44% for predicting no change", "least_change_taken_as_resolved": "22%"}, "refractive index": {"bar": "missed, with an error in a change of 11%, against a bar of 3.5% and 22% for predicting no change", "least_change_taken_as_resolved": "13%"}, "mean bond length": {"bar": "missed, with an error in a change of 2.7% among films, against a bar of 2% and 22% for predicting no change", "least_change_taken_as_resolved": "4%"}, "mean coordination number": {"bar": "missed, with an error in a change of 13% (15% among films), against a bar of 10% and 69% for predicting no change", "least_change_taken_as_resolved": "17%"}}, "failed": {"Tauc gap, between like materials": "an error in a change of 29%, against a bar of 9% and 24% for predicting no change"}}, "atoms_in_the_cell": {"Ge": 7, "Se": 73, "Si": 20}, "density_g_per_cm3": 3.626, "youngs_modulus_gpa": 13.453, "mean_coordination": 2.56, "mean_bond_length_angstrom": 2.318, "formation_energy_ev_per_atom": -0.273, "static_dielectric_constant": 7.566, "refractive_index": 2.276, "tauc_gap_ev": 1.719, "bulk_modulus_gpa": 10.299, "shear_modulus_gpa": 5.246, "electronic_dielectric_constant": 5.251, "hse06_gap_between_levels_at_gamma_ev": 0.948, "failures": [], "structure_from_the_learned_potential": {"cubic_cell_side_angstrom": 14.611, "positions_angstrom": {"Ge": [[9.602, 3.699, 6.432], [4.176, 10.799, 9.295], [13.307, 11.076, 13.287], [11.768, 5.893, 4.363], [5.383, 1.851, 2.042], [1.533, 4.383, 7.488], [11.218, 9.28, 1.1]], "Se": [[7.749, 3.804, 0.529], [13.145, 8.21, 2.096], [11.529, 14.474, 12.649], [5.288, 2.184, 12.587], [0.054, 1.686, 13.894], [9.968, 7.924, 14.209], [12.599, 12.09, 3.905], [6.992, 7.707, 9.213], [10.244, 5.474, 2.602], [8.923, 0.546, 4.727], [8.699, 1.832, 12.048], [0.875, 6.62, 6.964], [2.805, 4.036, 2.733], [10.585, 12.681, 6.882], [8.562, 14.204, 6.779], [13.365, 4.257, 3.713], [0.889, 10.962, 2.101], [4.567, 8.874, 6.214], [6.929, 6.983, 1.841], [12.633, 10.461, 11.097], [1.198, 8.29, 10.541], [14.502, 9.087, 13.811], [10.804, 1.21, 8.932], [4.636, 6.572, 5.769], [6.105, 10.516, 10.653], [5.081, 5.502, 11.434], [4.695, 7.689, 12.026], [3.943, 11.735, 0.051], [7.487, 4.057, 5.269], [6.751, 9.969, 0.101], [0.889, 11.71, 9.107], [9.371, 3.134, 8.793], [12.925, 10.921, 7.19], [12.714, 6.648, 11.682], [13.38, 13.81, 2.489], [1.82, 4.746, 9.819], [2.611, 11.78, 10.757], [7.532, 1.286, 1.27], [0.347, 12.783, 13.313], [7.057, 13.253, 12.952], [5.008, 4.143, 1.694], [13.291, 5.067, 0.092], [1.187, 1.476, 4.284], [7.073, 13.437, 1.975], [8.163, 7.758, 5.548], [11.57, 11.469, 0.216], [14.057, 0.564, 10.388], [10.691, 2.076, 5.09], [3.81, 0.513, 0.898], [1.383, 12.078, 5.504], [11.053, 5.571, 6.588], [14.23, 3.045, 7.247], [12.563, 8.153, 4.353], [9.517, 9.673, 2.68], [1.048, 13.324, 2.434], [3.718, 7.643, 14.166], [10.293, 9.215, 8.33], [7.435, 10.908, 7.201], [7.397, 5.281, 11.88], [5.057, 1.416, 4.378], [3.557, 3.535, 6.588], [9.331, 12.228, 10.363], [6.22, 14.417, 9.766], [12.884, 6.381, 9.347], [11.337, 2.308, 0.917], [2.349, 0.448, 7.758], [4.098, 12.331, 3.501], [7.24, 5.501, 8.39], [4.359, 12.251, 7.442], [3.476, 8.731, 8.339], [13.304, 14.547, 6.598], [3.825, 8.78, 2.628], [11.898, 3.434, 11.815]], "Si": [[0.595, 1.13, 6.47], [7.114, 12.57, 10.774], [6.782, 0.623, 11.843], [6.861, 6.028, 6.222], [7.248, 3.303, 13.018], [12.04, 4.273, 1.844], [12.788, 2.995, 13.887], [2.127, 12.793, 7.513], [4.893, 13.235, 1.551], [13.772, 12.43, 5.849], [13.849, 8.616, 11.67], [8.181, 8.794, 7.573], [5.362, 8.388, 0.95], [13.808, 14.604, 12.586], [8.333, 8.607, 1.044], [11.976, 1.347, 10.895], [3.173, 10.887, 2.018], [3.14, 2.635, 4.493], [0.545, 6.551, 9.237], [9.414, 11.317, 8.248]]}}, "structure_relaxed_by_dft": {"cubic_cell_side_angstrom": 14.628, "positions_angstrom": {"Ge": [[9.652, 3.789, 6.461], [4.059, 10.678, 9.292], [13.349, 11.167, 13.271], [11.781, 6.008, 4.383], [5.459, 1.87, 2.008], [1.511, 4.307, 7.471], [11.221, 9.293, 0.989]], "Se": [[7.819, 3.768, 0.491], [13.163, 8.306, 2.047], [11.596, 14.554, 12.658], [5.309, 2.268, 12.486], [0.069, 1.75, 13.986], [9.934, 7.919, 14.141], [12.388, 12.245, 3.623], [6.879, 7.656, 9.21], [10.271, 5.55, 2.619], [9.488, 0.401, 4.78], [8.716, 1.799, 12.009], [0.756, 6.53, 6.984], [2.936, 4.149, 2.675], [11.007, 12.647, 7.89], [9.05, 13.993, 6.732], [13.44, 4.44, 3.732], [0.831, 11.005, 2.017], [4.568, 8.886, 6.213], [6.943, 7.047, 1.899], [12.764, 10.564, 11.035], [1.189, 8.186, 10.564], [14.515, 9.157, 13.795], [11.009, 1.347, 8.92], [4.754, 6.625, 5.589], [5.947, 10.486, 10.753], [5.116, 5.54, 11.407], [4.624, 7.662, 12.123], [3.946, 11.782, 0.086], [7.617, 4.133, 5.191], [6.723, 9.95, 0.011], [0.815, 11.73, 9.073], [9.334, 3.083, 8.763], [12.287, 11.017, 6.778], [12.637, 6.756, 11.731], [13.349, 13.922, 2.205], [1.821, 4.659, 9.807], [2.487, 11.706, 10.73], [7.6, 1.188, 1.297], [0.382, 12.865, 13.37], [6.809, 13.364, 13.084], [5.197, 4.171, 1.631], [13.337, 5.149, 0.121], [1.155, 1.614, 4.087], [6.994, 13.438, 2.143], [8.277, 7.852, 5.651], [11.511, 11.49, 0.075], [14.164, 0.692, 10.448], [10.908, 2.25, 5.124], [3.856, 0.581, 0.843], [1.076, 11.56, 5.558], [11.139, 5.631, 6.638], [14.254, 2.903, 7.246], [12.524, 8.284, 4.293], [9.527, 9.731, 2.568], [0.956, 13.388, 2.49], [3.701, 7.583, 14.291], [10.329, 8.991, 8.784], [7.681, 10.92, 7.481], [7.447, 5.322, 11.846], [5.044, 1.428, 4.338], [3.52, 3.474, 6.554], [9.227, 12.023, 10.911], [6.327, 14.33, 9.752], [12.854, 6.3, 9.425], [11.394, 2.382, 0.986], [2.418, 0.246, 7.355], [3.854, 12.499, 3.535], [7.169, 5.469, 8.348], [4.27, 12.064, 7.363], [3.408, 8.617, 8.312], [13.334, 14.518, 6.41], [3.904, 8.927, 2.719], [11.905, 3.511, 11.892]], "Si": [[0.622, 1.115, 6.246], [6.961, 12.52, 10.981], [6.764, 0.655, 11.824], [6.925, 6.077, 6.177], [7.297, 3.339, 12.983], [12.092, 4.369, 1.879], [12.826, 3.074, 13.955], [2.036, 12.619, 7.367], [4.822, 13.308, 1.61], [13.616, 12.468, 5.517], [13.866, 8.652, 11.657], [8.274, 8.715, 7.743], [5.346, 8.426, 0.997], [13.876, 0.065, 12.644], [8.312, 8.621, 0.97], [12.069, 1.452, 10.946], [3.108, 10.959, 2.028], [3.163, 2.704, 4.391], [0.5, 6.445, 9.268], [9.463, 11.078, 8.868]]}}, "run_times": ["melt and quench on a learned NEP in LAMMPS, and an anneal on PET-MAD-S 1.6, 6 runs (100 atoms): 840 to 1,318 s each on 4 vCPUs (AMD EPYC).", "r²SCAN+rVV10 relaxation in VASP, 6 runs (100 atoms): 326 to 2,002 s each on 16 vCPUs (AMD EPYC, Intel Xeon).", "r²SCAN response to a field in VASP, 4 runs (100 atoms): 1,154 to 2,774 s each on 16 vCPUs (AMD EPYC, Intel Xeon).", "r²SCAN+rVV10 force constants in VASP, 4 runs (100 atoms): 660 to 699 s each on 16 vCPUs (AMD EPYC).", "r²SCAN+rVV10 elastic constants in VASP, 6 runs (100 atoms): 725 to 2,162 s each on 16 vCPUs (AMD EPYC, Intel Xeon).", "HSE06 levels in VASP, 4 runs (100 atoms): 122 to 228 s each on 16 vCPUs (AMD EPYC).", "r²SCAN optical spectrum in VASP, 4 runs (100 atoms): 433 to 1,096 s each on 16 vCPUs (AMD EPYC, Intel Xeon)."]}